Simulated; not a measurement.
{"formula": "Ba3Er2O5Cl2", "space_group": "I4/mmm", "property": "lattice thermal conductivity", "of": {"temperature_K": 300}, "method": {"name": "harmonic phonons by finite displacements in r²SCAN", "program": "Our DFT code for the forces and phonopy 4.13 for the interpolation, with our own scripts for the force constants and sums", "known_error": "In our tests of r²SCAN, 11 of 136 crystals with a measured structure had an imaginary mode, and in 7 crystals whose lowest mode was at 20i to 73i cm⁻¹, VASP's lay within 9 cm⁻¹ of it."}, "notes": ["Wavevectors q are in the reciprocal axes of the conventional cell.", "Our tests of these vibrations against measurement had no crystal with a partly filled 4f shell in the core.", "The remaining notes are on the crystal's structure and ground state.", "Er is calculated as trivalent, with its 4f electrons held in the core, so their moment and levels are left out. Its PAW file is pslibrary's, regenerated with an added f projector that was set by agreement with VASP.", "The gap in r²SCAN is usually too narrow, but the 4f levels that are left out, above all Pr's and Tb's, can really lie inside a wide gap, and make the real one narrower still."], "values": {"conductivity_W_per_m_K": null}, "structure": {"cell": {"a": 4.386, "c": 24.819}, "sites": [["Ba", "2a", 0, 0, 0], ["Ba", "4e", 0, 0, 0.1612], ["Er", "4e", 0, 0, 0.4154], ["O", "2b", 0, 0, 0.5], ["O", "8g", 0, 0.5, 0.0956], ["Cl", "4e", 0, 0, 0.2954]], "relaxed_in": "r²SCAN", "starting_structure": "a calculated one from the Open Quantum Materials Database"}, "ground_state": {"method": "r²SCAN", "program": "our DFT code", "energy_above_hull_meV_per_atom": 0, "magnetic_order_without_4f_moments": "none"}, "notes_on_the_results": {"notes": ["No conductivity was calculated, since the Boltzmann equation needs every phonon to be real.", "There are imaginary modes at 4 of the 4 wavevectors that were calculated. The lowest calculated mode is 73i cm⁻¹ at q = (1/2, 1/2, 0). It has 77% of its kinetic energy on O and 17% on Ba. O moves furthest. So the crystal would distort at 0 K, unless zero-point motion prevents it. Heat can make such a structure stable, which harmonic phonons can't show."]}, "run_times": {"this_property": ["Our DFT code, r²SCAN single point, 13 runs (12 atoms, 72 k-points): 19 to 45 s each on 4 vCPUs (AMD EPYC), summing to 8.5 min.", "Our DFT code, r²SCAN single point, 25 runs (24 atoms, 36 k-points): 17 to 29 s each on 16 vCPUs, summing to 8.8 min.", "Our DFT code, r²SCAN DFPT permittivity and Born charges with their ground state (12 atoms, 49 k-points, 128-point k-mesh for the field's response in a reduced basis, 576-point k-mesh for the sum of the electric susceptibility): 91 s on 16 vCPUs (AMD EPYC).", "phonopy, phonon spectrum and thermal properties from given force constants (12 atoms): 7 s on 4 vCPUs (Intel Xeon).", "phonopy, phonon density of states from given force constants (12 atoms): 4 s on 4 vCPUs (Intel Xeon).", "Together these used 3.3 vCPU-hours."]}}